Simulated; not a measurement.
{"formula": "C9H17NO3", "space_group": "P-1", "property": "electric field gradients and quadrupole couplings", "method": {"name": "r²SCAN+rVV10", "program": "dft", "known_error": "In our tests on 74 crystals, 83 quadrupole couplings of various elements lay typically 10% from the measured ones, and within 25% four times in five, though small ones can be far off."}, "notes": ["The gradients are for atoms at rest. Vzz is the tensor's principal value of largest size. A coupling is the size of eQVzz/h, for the isotope's tabulated quadrupole moment Q (Stone, IAEA, INDC(NDS)-0833, 2021). A site's number counts its element's sites in the structure's order.", "Our tests had no ²H, and no ¹⁴N in a molecule. Where water or a CH₃, NH₃ or NH₄ group turns, a measured coupling is an average, and can be far smaller.", "The remaining notes are on the crystal's structure and ground state.", "In a crystal of molecules, the gap in r²SCAN+rVV10 was typically 35 to 45% narrower than by G₀W₀ in our tests."], "caution": "Some of these results are doubtful; see the notes after them.", "structure": {"cell": {"a": 6.19, "b": 8.719, "c": 9.526, "alpha": 66.33, "beta": 88.86, "gamma": 77.05}, "sites": [["C", "2i", 0.0151, 0.2429, 0.1734], ["C", "2i", 0.049, 0.0479, 0.2535], ["C", "2i", 0.2181, 0.6677, 0.9069], ["C", "2i", 0.2616, 0.6967, 0.0498], ["C", "2i", 0.2835, 0.9552, 0.328], ["C", "2i", 0.3002, 0.3069, 0.6212], ["C", "2i", 0.3043, 0.7698, 0.4403], ["C", "2i", 0.3769, 0.1613, 0.7759], ["C", "2i", 0.4554, 0.3083, 0.4941], ["H", "2i", -0.0238, 0.7055, 0.1473], ["H", "2i", 0.0069, -0.0047, 0.1736], ["H", "2i", 0.0664, 0.9797, 0.6555], ["H", "2i", 0.0834, 0.4165, 0.2382], ["H", "2i", 0.1366, 0.2744, 0.0864], ["H", "2i", 0.133, 0.3025, 0.5901], ["H", "2i", 0.1929, 0.7656, 0.5314], ["H", "2i", 0.2384, 0.8344, 0.0221], ["H", "2i", 0.2413, 0.529, 0.9395], ["H", "2i", 0.2518, 0.6996, 0.379], ["H", "2i", 0.2775, 0.4249, 0.6409], ["H", "2i", 0.3415, 0.7108, 0.8246], ["H", "2i", 0.3314, 0.0264, 0.39], ["H", "2i", 0.4077, 0.2344, 0.4355], ["H", "2i", 0.3871, 0.0442, 0.097], ["H", "2i", 0.4339, 0.6344, 0.0966], ["H", "2i", 0.4318, 0.4397, 0.4068], ["O", "2i", 0.0551, 0.3008, 0.2881], ["O", "2i", 0.1241, 0.6244, 0.1689], ["O", "2i", 0.2674, 0.1549, 0.89], ["N", "2i", 0.4384, 0.9586, 0.2081]], "relaxed_in": "r²SCAN+rVV10", "starting_structure": "a measured one from the Crystallography Open Database"}, "values": {"sites": {"C1": {"Vzz_1e21_V_per_m2": 3.18, "asymmetry": 0.16}, "C2": {"Vzz_1e21_V_per_m2": -0.56, "asymmetry": 0.7}, "C3": {"Vzz_1e21_V_per_m2": 0.23, "asymmetry": 0.89}, "C4": {"Vzz_1e21_V_per_m2": 3.73, "asymmetry": 0.2}, "C5": {"Vzz_1e21_V_per_m2": 3.3, "asymmetry": 0.1}, "C6": {"Vzz_1e21_V_per_m2": 0.82, "asymmetry": 0.25}, "C7": {"Vzz_1e21_V_per_m2": -0.85, "asymmetry": 0.59}, "C8": {"Vzz_1e21_V_per_m2": 3.87, "asymmetry": 0.49}, "C9": {"Vzz_1e21_V_per_m2": 0.87, "asymmetry": 0.78}, "H1": {"Vzz_1e21_V_per_m2": 2.89, "asymmetry": 0.19, "isotope": "2H", "quadrupole_coupling_size_MHz": 0.199, "highest_NQR_line_MHz": 0.159}, "H2": {"Vzz_1e21_V_per_m2": 2.7, "asymmetry": 0.03, "isotope": "2H", "quadrupole_coupling_size_MHz": 0.186, "highest_NQR_line_MHz": 0.141}, "H3": {"Vzz_1e21_V_per_m2": 2.7, "asymmetry": 0.03, "isotope": "2H", "quadrupole_coupling_size_MHz": 0.186, "highest_NQR_line_MHz": 0.141}, "H4": {"Vzz_1e21_V_per_m2": 3.26, "asymmetry": 0.16, "isotope": "2H", "quadrupole_coupling_size_MHz": 0.225, "highest_NQR_line_MHz": 0.178}, "H5": {"Vzz_1e21_V_per_m2": 2.57, "asymmetry": 0.04, "isotope": "2H", "quadrupole_coupling_size_MHz": 0.177, "highest_NQR_line_MHz": 0.135}, "H6": {"Vzz_1e21_V_per_m2": 2.72, "asymmetry": 0.03, "isotope": "2H", "quadrupole_coupling_size_MHz": 0.188, "highest_NQR_line_MHz": 0.142}, "H7": {"Vzz_1e21_V_per_m2": 2.61, "asymmetry": 0.02, "isotope": "2H", "quadrupole_coupling_size_MHz": 0.181, "highest_NQR_line_MHz": 0.136}, "H8": {"Vzz_1e21_V_per_m2": 2.61, "asymmetry": 0.06, "isotope": "2H", "quadrupole_coupling_size_MHz": 0.18, "highest_NQR_line_MHz": 0.138}, "H9": {"Vzz_1e21_V_per_m2": 2.72, "asymmetry": 0.02, "isotope": "2H", "quadrupole_coupling_size_MHz": 0.188, "highest_NQR_line_MHz": 0.142}, "H10": {"Vzz_1e21_V_per_m2": 2.6, "asymmetry": 0.02, "isotope": "2H", "quadrupole_coupling_size_MHz": 0.18, "highest_NQR_line_MHz": 0.136}, "H11": {"Vzz_1e21_V_per_m2": 2.68, "asymmetry": 0.04, "isotope": "2H", "quadrupole_coupling_size_MHz": 0.186, "highest_NQR_line_MHz": 0.141}, "H12": {"Vzz_1e21_V_per_m2": 2.7, "asymmetry": 0.02, "isotope": "2H", "quadrupole_coupling_size_MHz": 0.186, "highest_NQR_line_MHz": 0.141}, "H13": {"Vzz_1e21_V_per_m2": 2.62, "asymmetry": 0.05, "isotope": "2H", "quadrupole_coupling_size_MHz": 0.181, "highest_NQR_line_MHz": 0.138}, "H14": {"Vzz_1e21_V_per_m2": 2.72, "asymmetry": 0.02, "isotope": "2H", "quadrupole_coupling_size_MHz": 0.188, "highest_NQR_line_MHz": 0.142}, "H15": {"Vzz_1e21_V_per_m2": 2.95, "asymmetry": 0.2, "isotope": "2H", "quadrupole_coupling_size_MHz": 0.204, "highest_NQR_line_MHz": 0.163}, "H16": {"Vzz_1e21_V_per_m2": 2.71, "asymmetry": 0.07, "isotope": "2H", "quadrupole_coupling_size_MHz": 0.187, "highest_NQR_line_MHz": 0.144}, "H17": {"Vzz_1e21_V_per_m2": 2.78, "asymmetry": 0.03, "isotope": "2H", "quadrupole_coupling_size_MHz": 0.192, "highest_NQR_line_MHz": 0.146}, "O1": {"Vzz_1e21_V_per_m2": -16.1, "asymmetry": 0.98, "isotope": "17O", "quadrupole_coupling_size_MHz": 9.97, "highest_NQR_line_MHz": 2.65}, "O2": {"Vzz_1e21_V_per_m2": 15.3, "asymmetry": 0.99, "isotope": "17O", "quadrupole_coupling_size_MHz": 9.5, "highest_NQR_line_MHz": 2.52}, "O3": {"Vzz_1e21_V_per_m2": -12.0, "asymmetry": 0.82, "isotope": "17O", "quadrupole_coupling_size_MHz": 7.45, "highest_NQR_line_MHz": 2.03}, "N": {"Vzz_1e21_V_per_m2": -6.3, "asymmetry": 0.31, "Vzz_axis": "at 86° to the line to its nearest atom, an H", "isotope": "14N", "quadrupole_coupling_size_MHz": 3.11, "highest_NQR_line_MHz": 2.57}}}, "ground_state": {"method": "r²SCAN+rVV10", "program": "dft", "energy_above_hull_meV_per_atom": 104, "magnetic_order": "none"}, "notes_on_the_results": {"notes": ["By Löwdin's projections, N's p orbital along the axis of Vzz holds 1.57 electrons, and the two across it 1.24 each on average. These counts move charge from anions to cations, so they compare only between sites with like neighbours, and to about 0.03 electron. In our tests such counts followed large changes of a gradient, but not always those of about 10%.", "Where the asymmetry is near 1, Vzz's sign and axis say little."]}, "run_times": {"this_property": ["r²SCAN+rVV10 single point with electric field gradients (60 atoms, 96 k-points): 16 s on 16 vCPUs (AMD EPYC).", "r²SCAN+rVV10 single point (60 atoms, 96 k-points): 34 s on 16 vCPUs (AMD EPYC).", "Together these used 13 vCPU-minutes."]}}